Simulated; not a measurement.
{"formula": "La2RhPd", "space_group": "P2_1/m", "property": "relaxed structure and formation energy", "method": {"name": "r²SCAN", "program": "dft", "known_error": "On alloys and other crystals with few anions or none in our tests, it missed measured formation enthalpies by 0.05 eV per atom and volumes by 1.5% on average. Its competing phases and elements may have used one too. Put on one zero, their energies agreed within 0.13 meV per atom in nine of ten, but about one magnetic run in fifty ended in another state."}, "notes": ["A learned potential took the relaxation's first steps, and DFT finished it. No distortion of lower symmetry was looked for, except any that an order of spins or orbitals brings, so the crystal may be unstable against one.", "The hull is built from a list of measured and predicted phases of these elements, in the same method. Most of those were relaxed by a learned potential and then loosely by DFT, which in a few left the potential's cell as it was.", "In our tests the cohesive energies of 22 transition metals missed by 0.4 eV per atom on average, and a compound carries its elements' errors in proportion.", "The states at the Fermi level are averaged over about 0.1 eV.", "A label such as La1 counts that element's sites, in the structure's order."], "values": {"formation_energy_eV_per_atom": -0.83, "energy_above_hull_meV_per_atom": 5, "cohesive_energy_eV_per_atom": 5.18, "band_gap_eV": 0.0, "states_at_fermi_level_per_eV_per_atom": 0.6, "unenhanced_sommerfeld_coefficient_mJ_per_K2_per_mol_of_atoms": 1.42, "density_g_per_cm3": 8.2, "volume_Å3_per_atom": 24.66, "magnetic_order": "none", "dimensions_of_bonding": 3, "is_polar": false, "nearest_neighbours_Å": {"La–Rh": 2.91, "Rh–Pd": 2.98}, "neighbours": {"La1": "4 Rh (2 at 2.96, 1 at 3.07 and 1 at 3.38 Å), 3 Pd (2 at 3.05 and 1 at 3.20 Å) and 7 La at 3.80 to 3.92 Å", "La2": "3 Rh (2 at 2.91 and 1 at 3.32 Å), 4 Pd (2 at 3.04, 1 at 3.18 and 1 at 3.19 Å) and 7 La at 3.77 to 4.01 Å", "Rh": "7 La at 2.91 to 3.38 Å and 2 Pd at 2.98 Å", "Pd": "2 Rh at 2.98 Å and 7 La at 3.04 to 3.20 Å"}, "lowest_mixture_of_other_formulas": [{"formula": "La4RhPd3", "space_group": "Pmm2", "share_of_atoms": 0.667, "formation_energy_eV_per_atom": -0.836, "structure_is_from": "Alexandria"}, {"formula": "LaRh", "space_group": "P6_3/mmc", "share_of_atoms": 0.333, "formation_energy_eV_per_atom": -0.812, "structure_is_from": "Alexandria"}], "energy_above_that_mixture_meV_per_atom": -2}, "structure": {"cell": {"a": 6.057, "b": 4.309, "c": 8.018, "beta": 109.47}, "sites": [["La", "2e", 0.2262, 0.25, 0.4398], ["La", "2e", 0.2289, 0.25, 0.9236], ["Rh", "2e", 0.689, 0.25, 0.2928], ["Pd", "2e", 0.6723, 0.25, 0.7943]], "relaxed_in": "r²SCAN", "before_relaxation": {"source": "a calculated one from the Open Quantum Materials Database", "space_group": "P2_1/m", "cell": {"a": 6.036, "b": 4.348, "c": 8.036, "beta": 109.85}, "sites": [["La", "2e", 0.2253, 0.25, 0.4385], ["La", "2e", 0.2296, 0.25, 0.9241], ["Rh", "2e", 0.6887, 0.25, 0.2937], ["Pd", "2e", 0.6753, 0.25, 0.795]]}}, "notes_on_the_results": {"notes": ["The formation energy is relative to double hcp La, fcc Rh and fcc Pd (ferromagnetic in r²SCAN, unlike the real metal; the moments lower it by about 10 meV per atom).", "The crystal lies 5 meV per atom above another structure of this formula, one built by analogy with a form of Hf₂RhPd, in space group C2/m. That structure has a formation energy of −0.835 eV per atom and 24.7 Å³ per atom, and is listed with 8 atoms in its primitive cell. On its own mesh of k-points, that structure's gap is zero in r²SCAN.", "The relaxed crystal is itself among the listed phases, one from OQMD.", "No lower state came from starting with parallel or opposed spins."]}, "run_times": {"relaxation_and_ground_state": ["The learned potential PET-MAD, first guess at the structure, which DFT may not use (8 atoms): 21 s on 4 vCPUs (AMD EPYC).", "r²SCAN single point, 9 runs (8 atoms): from 13 s (50 k-points, spin-polarised) to 41 s (168 k-points, spin-polarised, light settings) on 4 vCPUs (AMD EPYC), summing to 3.7 min.", "r²SCAN single point, 3 runs: from 14 s (8 atoms, 480 k-points) to 25 s (16 atoms, 84 k-points, spin-polarised, light settings) on 16 vCPUs (AMD EPYC), summing to 59 s.", "r²SCAN relaxation (8 atoms, 210 k-points, 7 steps): 25 s on 16 vCPUs (AMD EPYC).", "r²SCAN single point with band energies (8 atoms, 240 k-points, bands at 324 k-points): 24 s on 16 vCPUs (AMD EPYC).", "Together these used 45 vCPU-minutes."]}}